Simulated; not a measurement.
{"formula": "V3CoNi2", "space_group": "P4/mmm", "property": "Bader charges", "method": {"name": "r²SCAN, with Bader's analysis of the density", "program": "our DFT code", "known_error": "In our tests on over 100 crystals, our DFT code's and VASP's mean charges of an element differed by 0.01 e in the median, and by about 0.3 e at most, in perchlorates, where our DFT code's match a calculation with all the electrons."}, "notes": ["A Bader charge is not an oxidation state: in a salt it's usually smaller, and in an alloy it also counts how the atoms share the space.", "Our own script averages the atoms' charges, and gives any maximum of the density on a bond between two like atoms of a non-metal or metalloid to those atoms.", "Electrons between the atoms, as in an electride, count as an atom's unless the density has a maximum there.", "The remaining notes are on the crystal's structure and ground state.", "r²SCAN puts the magnetic metals Cr, Fe and Co too low in energy beside many of their compounds, so one that has been made can seem unstable, most of all where that element is among its competing phases.", "r²SCAN can give a metal moments that are too large, or that the real one lacks, and can choose the wrong order."], "values": {"mean_charges_e": {"V": 0.8, "Co": -0.82, "Ni": -0.8}, "mean_basin_volumes_Å3": {"V": 10.1, "Co": 12.8, "Ni": 13.3}}, "structure": {"cell": {"a": 2.527, "c": 10.897}, "sites": [["V", "1a", 0, 0, 0], ["V", "2g", 0, 0, 0.3388], ["Co", "1d", 0.5, 0.5, 0.5], ["Ni", "2h", 0.5, 0.5, 0.168]], "relaxed_in": "r²SCAN", "starting_structure": "a calculated one from the Alexandria database"}, "ground_state": {"method": "r²SCAN", "program": "our DFT code", "energy_above_hull_meV_per_atom": 59, "magnetic_order": "antiferromagnetic"}, "run_times": {"this_property": ["Our DFT code, r²SCAN single point with Bader charges (12 atoms, 675 k-points, spin-polarised): 88 s on 16 vCPUs (Intel Xeon)."]}}